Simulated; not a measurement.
{"formula": "LaMnRuSi2", "space_group": "I-4m2", "property": "optical response and colour of a metal", "method": {"name": "r²SCAN", "program": "dft", "known_error": "In our tests on 21 metals, its reflectance near 633 nm missed the measured one by 4 percentage points in the median, but by 19 to 28 in copper, TiN and AuAl₂, and in an earlier test by 38 in VN."}, "notes": ["The spectrum is that of independent particles, without local fields or spin–orbit coupling. The free electrons' damping isn't calculated, but taken as 0.1 eV. The transitions between bands are smeared by 0.1 eV, and their lifetimes, which would smooth peaks and dips, are left out.", "A reflectance is a flat surface's at normal incidence, and the colour is that of its mirror reflection in daylight. They and ε are means over polarisations. The film is free-standing and has that mean ε, and the sunlight is AM1.5G. The sphere is far smaller than the wavelength, and a value for a range is a mean over photon energy.", "These are the figures of the magnetic order that is given, and can change much with that order. The plasma energy and colour can be far off if the moments are false. r²SCAN misplaces the f levels of La, so the transitions from or to them are unreliable.", "The lowest plasmon is taken as the first energy at which ε₁ rises through zero with an ε₂ under 2, or under 5 if that zero is sharp. The strongest peak of energy loss can lie far higher. Over 8 eV ε₁ often grazes zero, so the plasmon can be many eV wide, and another zero could have counted. Its energy hasn't been tested against measurement.", "The remaining notes are on the crystal's structure and ground state.", "r²SCAN can give a metal moments that are too large, or that the real one lacks, and can choose the wrong order."], "structure": {"cell": {"a": 4.096, "c": 10.58}, "sites": [["La", "2a", 0, 0, 0], ["Mn", "2c", 0, 0.5, 0.25], ["Ru", "2d", 0, 0.5, 0.75], ["Si", "4e", 0, 0, 0.3732]], "relaxed_in": "r²SCAN", "starting_structure": "a calculated one from the Open Quantum Materials Database"}, "values": {"unscreened_plasma_energy_of_free_electrons_eV": 3.39, "least_unscreened_plasma_energy_over_polarisations_eV": 3.13, "polarisation_of_plasmon_and_onset": "along c", "lowest_plasmon_eV": 15.67, "interband_onset_eV": null, "reflectance_percent": {"450 nm": 46, "550 nm": 49, "633 nm": 52, "650 nm": 53}, "permittivity_at_633_nm": {"ε1": 1.7, "ε2": 20}, "interband_ε2": {"0.5 eV": 14, "0.75 eV": 19, "1 eV": 29, "1.25 eV": 25, "1.5 eV": 22, "2 eV": 19, "3 eV": 12, "5 eV": 8.5}, "colour_CIELAB": {"L*": 75, "a*": 2, "b*": 3, "C*": 4}, "sunlight_absorbed_by_an_opaque_piece_percent": 49, "daylight_through_a_10_nm_film_percent": 27, "width_of_hyperbolic_range_eV": 0.0, "absorption_of_a_small_sphere_in_water_um2_per_um3": {"400 to 700 nm": 15, "700 to 1350 nm": 4.9}, "mean_interband_ε2_from_800_to_2500_nm": 22}, "ground_state": {"method": "r²SCAN", "program": "dft", "energy_above_hull_meV_per_atom": 14, "magnetic_order": "ferromagnetic"}, "notes_on_the_results": {"notes": ["The free electrons' plasma energy is 3.39 eV (3.1 across c and 3.9 along c). The plasmon is given for light polarised along c, where the crystal conducts best. That polarisation's ε₁ first rises through zero at 0.79 eV, but with an ε₂ of 16 that is too damped to count as a plasmon. The lowest zero that is sharp, or has little loss, is the plasmon at 15.67 eV.", "Up to 8 eV, the mean ε₂ of the transitions between bands has a local peak of 29 at 1.1 eV. For light polarised along c, the ε₂ of the transitions between bands is already over 1 at 0.3 eV, the lowest energy that is looked at, so no onset is given. A clear window, in which it stays under 1 just above the plasmon, is looked for only where the plasmon lies under 5 eV.", "The absorption of a small sphere of it in water has no strong, clear peak between 0.5 and 5 eV, but rises to 50 μm² per μm³ by 5 eV. The sphere's plasmon needs ε₁ near −3.5 and a small ε₂.", "From 4.78 eV to 5.22 eV, ε₁ is negative for one polarisation and positive for another, and that is the widest of several such stretches. But to count as hyperbolic it has to be larger in size than ε₂ in both, and no such range is 0.05 eV wide. Within that stretch it comes nearest at 4.96 eV, where ε is 1.4 + 8.1i across c and −1.2 + 9.8i along c."]}, "run_times": {"this_property": ["r²SCAN single point with independent-particle optics (5 atoms, 1,152 k-points, 49 empty bands, k·p interpolation between the k-points, spin-polarised): 34 min on 4 vCPUs (AMD EPYC)."]}}